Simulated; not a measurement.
{"formula": "BiAsO4", "space_group": "Pmn2_1", "property": "orbital make-up of the electronic states", "method": {"name": "r²SCAN, with Löwdin's projections of the states", "program": "our DFT code", "known_error": "In our tests on 61 crystals, our DFT code and VASP agreed within 0.05 eV on a centre and 1 point on a share nine times in ten, but another choice of orbitals often changes a share by 10 to 60% of itself, and typically moves a centre by 0.1 eV, or by 0.3 for an early metal's d and 0.7 for a metal's p."}, "notes": ["Our DFT code projects the states on free atoms' orbitals, made orthogonal by Löwdin's method, and our own script averages over energy, so counts and shares are approximate.", "A shell's centre is the mean energy of the middle 80% of its filled states, over all its element's atoms, and its marks are the means around their 10% and 90% points. Its count includes its share of the bonds, so a formally empty shell has one too.", "What a shell has below the lowest energy that is counted, as in the 2s bands of N, O and F, is left out, so its count can be short.", "Energies are from the valence-band top, and states are counted down to −12 eV, or −17 for Bi 6s and As 4s. A shell may have gaps between its marks, so its centre is a mean and needn't be a level. Weight in a distant band can pull a mark far out, and the centre too.", "The shares of the highest filled and the lowest empty state are means over any states that are degenerate with them. Those within 0.3 eV can differ, since a flatter band nearby can outweigh that state.", "The rest of the states lies in shells that aren't named, such as most elements' outer s, or in no orbital, as between the atoms.", "These states are calculated without spin–orbit coupling, which would split Bi 6p.", "The remaining notes are on the crystal's structure and ground state.", "With spin–orbit coupling a gap in r²SCAN is usually too narrow, so it needn't be nearer the real one than the gap without."], "structure": {"cell": {"a": 7.094, "b": 5.035, "c": 4.904}, "sites": [["Bi", "2a", 0, 0.1026, 0], ["As", "2a", 0, 0.6634, 0.4612], ["O", "2a", 0, 0.3377, 0.4009], ["O", "2a", 0, 0.6912, 0.8032], ["O", "4b", 0.1818, 0.8339, 0.3124]], "relaxed_in": "r²SCAN", "starting_structure": "a calculated one from the Alexandria database"}, "values": {"filled_shells": {"Bi 6s": {"electrons_per_atom": 1.9, "centre_eV": -8.18, "lower_mark_eV": -10.3, "upper_mark_eV": -0.8}, "Bi 6p": {"electrons_per_atom": 1.2, "centre_eV": -4.03, "lower_mark_eV": -6.5, "upper_mark_eV": -1.9}, "As 4s": {"electrons_per_atom": 0.5, "centre_eV": -8.58, "lower_mark_eV": -10.2, "upper_mark_eV": -7.0}, "As 4p": {"electrons_per_atom": 1.2, "centre_eV": -4.91, "lower_mark_eV": -5.9, "upper_mark_eV": -3.0}, "O 2p": {"electrons_per_atom": 5.0, "centre_eV": -2.78, "lower_mark_eV": -6.4, "upper_mark_eV": -0.9}}, "shares_within_0.3_eV_of_the_valence_band_top_percent": {"O 2p": 78, "Bi 6s": 17, "Bi 6p": 2, "the rest": 2}, "shares_within_0.3_eV_of_the_conduction_band_bottom_percent": {"Bi 6p": 64, "O 2p": 12, "As 4s": 6, "As 4p": 2, "Bi 6s": 1, "the rest": 16}, "shares_of_the_highest_filled_state_percent": {"O 2p": 78, "Bi 6s": 18, "Bi 6p": 2, "the rest": 2}, "shares_of_the_lowest_empty_state_percent": {"Bi 6p": 66, "O 2p": 10, "As 4s": 5, "As 4p": 2, "Bi 6s": 1, "the rest": 17}}, "ground_state": {"method": "r²SCAN", "program": "our DFT code", "energy_above_hull_meV_per_atom": 37, "magnetic_order": "none"}, "notes_on_the_results": {"notes": ["The remaining notes are on the crystal's structure and ground state.", "The crystal lies 37 meV per atom above another structure of this formula, a measured one (COD 9011234) in space group P2_1/c.", "Without spin–orbit coupling, a wide gap in r²SCAN of an oxide of Bi is typically within about 10% of the measured edge of absorption."]}, "run_times": {"this_property": ["Our DFT code, r²SCAN single point with density of states (12 atoms, 100 k-points, 1,056-point k-mesh for the density of states): 32 s on 16 vCPUs (Intel Xeon)."]}}